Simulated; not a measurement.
{"formula": "CaBi2O5", "space_group": "Pbca", "property": "effective masses", "method": {"name": "r²SCAN without spin–orbit coupling or phonons, as the bare bands' conductivity masses, averaged over each edge's carriers at 300 K", "program": "The DFT code and BoltzTraP2 26.3.1", "known_error": "We have no test on bands as narrow as its holes', whose masses depend strongly on the functional, and whose real carriers often hop as small polarons, while in our tests the electrons' masses of 12 semiconductors were 8% off HSE06's."}, "notes": ["A carrier's mass is the harmonic mean over directions.", "The distance to the next band is the least at one k-point, among the states within 0.1 eV of the edge.", "Spin–orbit coupling on its heavy atoms can change the masses markedly."], "caution": "The crystal's structure or ground state is in some doubt; see the notes after the results.", "values": {"electron_mass_mₑ": 0.6, "electron_masses_by_direction_mₑ": {"along c": 0.49, "along a": 0.52, "along b": 0.99}, "electron_density_of_states_mass_mₑ": 0.59, "effective_density_of_conduction_states_at_300_K_per_cm3": 1.1e+19, "conduction_bottom_at": "Γ", "distance_to_the_next_conduction_band_eV": 0.05, "hole_mass_mₑ": 8.0, "hole_masses_by_direction_mₑ": {"along a": 4.3, "along c": 13, "along b": 14}, "hole_density_of_states_mass_mₑ": 7.4, "effective_density_of_valence_states_at_300_K_per_cm3": 5.1e+20, "valence_top_at": "Γ", "distance_to_the_next_valence_band_eV": 0.0}, "structure": {"cell": {"a": 5.641, "b": 16.486, "c": 10.571}, "sites": [["Ca", "8c", 0.0061, 0.0918, 0.1449], ["Bi", "8c", 0.0255, 0.7606, 0.147], ["Bi", "8c", 0.0543, 0.5613, 0.8767], ["O", "8c", 0.0915, 0.1707, 0.6915], ["O", "8c", 0.219, 0.0049, 0.7309], ["O", "8c", 0.1579, 0.0544, 0.4594], ["O", "8c", 0.2516, 0.6851, 0.2688], ["O", "8c", 0.3192, 0.6258, 0.9592]], "relaxed_in": "r²SCAN", "starting_structure": "a calculated one from the Materials Project"}, "ground_state": {"method": "r²SCAN", "program": "dft", "energy_above_hull_meV_per_atom": 8, "magnetic_order": "none"}, "notes_on_the_results": {"notes": ["The remaining notes are on the crystal's structure and ground state.", "The crystal's relaxation moved far from the starting structure.", "At its size, the gap in r²SCAN is typically 20 to 40% too narrow, by our tests, and can be under half the real one."]}, "run_times": {"this_property": ["r²SCAN single point with band energies, 6 runs (64 atoms, 12 k-points): from 29 s (bands at 18 k-points) to 3.7 min (bands at 320 k-points) on 16 vCPUs (AMD EPYC), summing to 11 min.", "BoltzTraP2, band interpolation and Boltzmann transport (64 atoms, 10 bands, 352 irreducible k-points): 6 s on 4 vCPUs (AMD EPYC).", "Together these used 3.0 vCPU-hours."]}}